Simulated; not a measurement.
{"formula": "Co3Ir5", "space_group": "Cmmm", "property": "relaxed structure and formation energy", "method": {"name": "r²SCAN", "program": "dft", "known_error": "On magnetic metals in our tests, it missed measured formation enthalpies by 0.08 eV per atom and volumes by 2% on average. Its competing phases and elements may have used one too. Put on one zero, their energies agreed within 0.13 meV per atom in nine of ten, but about one magnetic run in fifty ended in another state."}, "notes": ["A learned potential took the relaxation's first steps, and DFT finished it. No distortion of lower symmetry was looked for, except any that an order of spins or orbitals brings, so the crystal may be unstable against one.", "The values with spin–orbit coupling rest on a further run, with no atom moved and the spins started along c. All the others leave it out.", "The hull is built from a list of measured and predicted phases of these elements, in the same method. Most of those were relaxed by a learned potential and then loosely by DFT, which in a few left the potential's cell as it was.", "In our tests the cohesive energies of 22 transition metals missed by 0.4 eV per atom on average, and a compound carries its elements' errors in proportion.", "The states at the Fermi level are averaged over about 0.1 eV.", "A label such as Co1 counts that element's sites, in the structure's order.", "The formation energy is relative to ferromagnetic fcc Co (lower in r²SCAN than its usual form) and fcc Ir.", "r²SCAN puts the magnetic metals Cr, Fe and Co too low in energy beside many of their compounds, so one that has been made can seem unstable, most of all where that element is among its competing phases. In our tests, the formation energies of CoSb, Co₂P, Zr₂Co, HfCo₂, FeGe, FeSi and Cr₃Si lay about 0.1 to 0.2 eV per atom above measured ones, but those of Pt's alloys with Cr or Fe (CrPt₃, FePt, FePt₃ and Fe₃Pt) lay about as far below.", "r²SCAN can give a metal moments that are too large, or that the real one lacks, and can choose the wrong order."], "caution": "Some of these results are doubtful; see the notes after them.", "structure": {"cell": {"a": 7.336, "b": 7.609, "c": 3.774}, "sites": [["Co", "2a", 0, 0, 0], ["Co", "4j", 0, 0.256, 0.5], ["Ir", "2b", 0.5, 0, 0], ["Ir", "4e", 0.25, 0.25, 0], ["Ir", "4h", 0.2423, 0, 0.5]], "relaxed_in": "r²SCAN", "before_relaxation": {"source": "a calculated one from the Alexandria database", "space_group": "Cmmm", "cell": {"a": 7.422, "b": 7.586, "c": 3.76}, "sites": [["Co", "2a", 0, 0, 0], ["Co", "4j", 0, 0.2494, 0.5], ["Ir", "2b", 0.5, 0, 0], ["Ir", "4e", 0.25, 0.25, 0], ["Ir", "4h", 0.2432, 0, 0.5]]}}, "values": {"formation_energy_eV_per_atom": 0.061, "energy_above_hull_meV_per_atom": 61, "cohesive_energy_eV_per_atom": 6.16, "band_gap_eV": 0.0, "states_at_fermi_level_per_eV_per_atom": 0.89, "unenhanced_sommerfeld_coefficient_mJ_per_K2_per_mol_of_atoms": 2.09, "density_g_per_cm3": 17.94, "volume_Å3_per_atom": 13.16, "magnetic_order": "antiferromagnetic", "kind_of_order_is_decided_in_this_method": true, "net_moment_μB_per_formula_unit": 0.0, "formation_energy_with_spin_orbit_eV_per_atom": 0.052, "band_gap_with_spin_orbit_eV": 0.0, "states_at_fermi_level_with_spin_orbit_per_eV_per_atom": 0.94, "dimensions_of_bonding": 3, "is_polar": false, "nearest_neighbours_Å": {"Co–Ir": 2.59, "Ir–Ir": 2.64}, "neighbours": {"Co1": "8 Ir (4 at 2.59 and 4 at 2.64 Å) and 4 Co at 2.71 Å [cuboctahedron]", "Co2": "10 Ir (4 at 2.63, 2 at 2.64 and 4 at 2.65 Å) and 2 Co at 2.71 Å [cuboctahedron]", "Ir1": "8 Ir (4 at 2.64 and 4 at 2.67 Å) and 4 Co at 2.65 Å [cuboctahedron]", "Ir2": "6 Co (4 at 2.63 and 2 at 2.64 Å) and 6 Ir (2 at 2.64 and 4 at 2.68 Å) [cuboctahedron]", "Ir3": "6 Co (2 at 2.59, 2 at 2.64 and 2 at 2.65 Å) and 6 Ir (2 at 2.67 and 4 at 2.68 Å) [cuboctahedron]"}, "lowest_mixture_of_other_formulas": [{"formula": "Ir", "share_of_atoms": 0.625}, {"formula": "Co", "share_of_atoms": 0.375}], "energy_above_that_mixture_meV_per_atom": 61}, "notes_on_the_results": {"notes": ["Another structure of this formula, one from Alexandria in space group C2/c, lies 18 meV per atom below the crystal. That structure has a formation energy of 0.043 eV per atom and 13.1 Å³ per atom, and is listed with 16 atoms in its primitive cell. On its own mesh of k-points, that structure's gap is zero in r²SCAN.", "In its magnetic order, a distortion shifts atoms by up to 0.02 Å, which is averaged out in the structure that is given."]}, "run_times": {"relaxation_and_ground_state": ["The learned potential PET-OMat, first guess at the structure, which DFT may not use (8 atoms): 8 s on 4 vCPUs (AMD EPYC).", "r²SCAN single point, 8 runs (8 atoms): from 12 s (300 k-points, light settings) to 31 s (300 k-points, spin-polarised, light settings) on 4 vCPUs (AMD EPYC), summing to 2.6 min.", "r²SCAN single point, 14 runs (spin-polarised): from 13 s (16 atoms, 160 k-points, light settings) to 72 s (16 atoms, 500 k-points) on 16 vCPUs (AMD EPYC), summing to 5.9 min.", "r²SCAN relaxation, 4 runs (spin-polarised): from 16 s (8 atoms, 350 k-points, 6 steps) to 69 s (16 atoms, 192 k-points, 6 steps) on 16 vCPUs (AMD EPYC), summing to 2.7 min.", "r²SCAN single point (8 atoms, 300 k-points, spin-polarised, light settings): 52 s on 4 vCPUs (AMD EPYC).", "r²SCAN single point with band energies (16 atoms, 500 k-points, bands at 282 k-points, spin-polarised): 2.1 min on 16 vCPUs (AMD EPYC).", "r²SCAN single point with density of states (16 atoms, 100 k-points, 800-point k-mesh for the density of states, spin-polarised): 44 s on 16 vCPUs (AMD EPYC).", "r²SCAN+SOC single point with density of states (16 atoms, 100 k-points, 800-point k-mesh for the density of states): 15 min on 16 vCPUs (AMD EPYC).", "Together these used 7.4 vCPU-hours."]}}